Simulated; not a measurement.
{"formula": "YCuGa2", "space_group": "Cmcm", "property": "electric field gradients and quadrupole couplings", "method": {"name": "r²SCAN", "program": "dft", "known_error": "In our tests on 74 crystals, 83 quadrupole couplings of various elements lay typically 10% from the measured ones, and within 25% four times in five, though small ones can be far off."}, "notes": ["The gradients are for atoms at rest. Vzz is the tensor's principal value of largest size. A coupling is the size of eQVzz/h, for the isotope's tabulated quadrupole moment Q (Stone, IAEA, INDC(NDS)-0833, 2021). A site's number counts its element's sites in the structure's order."], "caution": "Some of these results are doubtful; see the notes after them.", "structure": {"cell": {"a": 4.044, "b": 17.613, "c": 4.101}, "sites": [["Y", "4c", 0, 0.1074, 0.25], ["Cu", "4c", 0, 0.3291, 0.25], ["Ga", "4c", 0, 0.4631, 0.25], ["Ga", "4c", 0, 0.7495, 0.25]], "relaxed_in": "r²SCAN", "starting_structure": "a guess, made by putting other elements into another crystal's structure, and relaxing or resizing it with learned potentials"}, "values": {"sites": {"Y": {"Vzz_1e21_V_per_m2": 3.23, "asymmetry": 0.03}, "Cu": {"Vzz_1e21_V_per_m2": 0.63, "asymmetry": 0.47, "Vzz_axis": "along c", "isotope": "63Cu", "quadrupole_coupling_size_MHz": 3.36, "highest_NQR_line_MHz": 1.74}, "Ga1": {"Vzz_1e21_V_per_m2": 4.41, "asymmetry": 0.16, "isotope": "69Ga", "quadrupole_coupling_size_MHz": 18.2, "highest_NQR_line_MHz": 9.16}, "Ga2": {"Vzz_1e21_V_per_m2": -5.3, "asymmetry": 0.17, "isotope": "69Ga", "quadrupole_coupling_size_MHz": 21.9, "highest_NQR_line_MHz": 11.0}}}, "ground_state": {"method": "r²SCAN", "program": "dft", "energy_above_hull_meV_per_atom": 0, "magnetic_order": "none"}, "notes_on_the_results": {"notes": ["By Löwdin's projections, Cu's d orbitals hold 9.67 electrons, and dxy + dx²−y² − (dxz + dyz)/2 − dz² is 0.00, with z along the axis of Vzz. These counts move charge from anions to cations, so they compare only between sites with like neighbours, and to about 0.03 electron. A positive imbalance makes Vzz more positive, but uneven p orbitals, which aren't counted, often outweigh it.", "At Y, Ga1 and Ga2, a coarser mesh of k-points may change the gradient by up to a quarter, or by 0.04 × 10²¹ V/m² where it is small.", "The remaining notes are on the crystal's structure and ground state.", "Learned potentials relaxed some other structures of this formula and put them higher, and DFT didn't calculate them, so one may still be lower."]}, "run_times": {"this_property": ["r²SCAN single point with electric field gradients, 2 runs (8 atoms): 16 s (1,404 k-points) and 25 s (2,720 k-points) on 16 vCPUs (AMD EPYC).", "r²SCAN single point (8 atoms, 576 k-points): 40 s on 4 vCPUs (AMD EPYC).", "Together these used 14 vCPU-minutes."]}}